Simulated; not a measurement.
{"formula": "Ba2ZnSbO6", "space_group": "R-3m", "property": "magnetic ground state among collinear orders", "method": {"name": "r²SCAN", "program": "dft", "known_error": "On insulators without a U in our tests, it told rightly whether a magnet has a net moment or is an antiferromagnet in 124 of 135, missed measured ordered moments by 0.4 μB on average, and gave an order to 9 of 22 that really have none. Its competing phases and elements may have used any of our builds. Put on one zero, their energies agreed within 0.13 meV per atom in nine of ten, but about one magnetic run in fifty ended in another state."}, "notes": ["The moments are spins alone, and a site's is that within a sphere whose radius is about 0.4 of its atom's shortest bond.", "A label such as Zn2 counts that element's sites, in the structure's order.", "The values with spin–orbit coupling rest on a further run, with no atom moved and the spins started along c. All the others leave it out.", "By the formula's charges, its anions' p bands have holes, which r²SCAN tends to spread too far. A real crystal would probably trap those, on single anions or between two, and so have a wider gap."], "caution": "Some of these results are doubtful; see the notes after them.", "values": {"magnetic_order": "antiferromagnetic", "kind_of_order_is_decided_in_this_method": true, "net_moment_μB_per_formula_unit": 0.0, "site_moments_μB": {"Zn2": [0.24, -0.24], "O1": [0.24, -0.24]}, "with_spin_orbit": {"sizes_of_spin_moments_μB": {"Zn": {"from": 0.0, "to": 0.24}, "O": {"from": 0.02, "to": 0.24}}}, "without_it_on_the_same_k_points": {"sizes_of_spin_moments_μB": {"Zn": {"from": 0.0, "to": 0.24}, "O": {"from": 0.02, "to": 0.24}}}, "list_of_orders": [{"order": "the ground state's order (spins opposed in 2/3 of the Zn2–Zn2 pairs at 5.83 Å and 1/3 at 10.37 Å)", "energy_meV_per_magnetic_atom": -6.9}, {"order": "spins opposed in 2/3 of the Zn2–Zn2 pairs at 5.83 Å and 2/3 at 10.37 Å", "energy_meV_per_magnetic_atom": -6.3}, {"order": "parallel spins", "energy_meV_per_magnetic_atom": 0}, {"order": "spins opposed in none of the Zn2–Zn2 pairs at 5.83 Å and all at 10.37 Å", "energy_meV_per_magnetic_atom": 2.0}]}, "structure": {"cell": {"a": 5.829, "c": 29.411}, "sites": [["Ba", "6c", 0, 0, 0.1258], ["Ba", "6c", 0, 0, 0.291], ["Zn", "3a", 0, 0, 0], ["Zn", "3b", 0, 0, 0.5], ["Sb", "6c", 0, 0, 0.4091], ["O", "18h", 0.1509, 0.8491, 0.4558], ["O", "18h", 0.1645, 0.8355, 0.6249]], "relaxed_in": "r²SCAN", "starting_structure": "a calculated one from the Alexandria database"}, "ground_state": {"method": "r²SCAN", "program": "dft", "energy_above_hull_meV_per_atom": 80}, "notes_on_the_results": {"notes": ["By their coarse meshes of k-points, the list's energies can be several meV off.", "Spins are opposed in 2/3 of the Zn2–Zn2 pairs at 5.83 Å. The spins form alternating (101) layers, 5.0 Å apart.", "This is the lowest state found from five collinear starts. The list's distances and energies, per magnetic atom, are from rougher runs with fewer k-points, on the structure relaxed from parallel spins. With the full k-points, and relaxed only where that promised a gain, this state lies 6.9 meV per magnetic atom below parallel spins. Relaxing this order promised next to no gain, so its structure is the one to which the parallel start relaxed. The list leaves out the state without moments, which lies at +275. The atoms that count as magnetic here are half of the Zn.", "The ground state's band edges weren't searched for again with spin–orbit coupling, so its gap with that may be too wide."]}}